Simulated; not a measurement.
{"formula": "KNa2BaFeTi3Si4O18", "space_group": "P1", "property": "band gap", "method": {"name": "HSE06, without phonons or spin–orbit coupling", "program": "dft", "known_error": "In our tests on 44 magnetic insulators of 3d metals, HSE06 missed the measured gap, mostly an edge of absorption, by 0.7 eV on average, and was usually too wide."}, "notes": ["Whether the gap is direct is judged in the zone of the magnetic cell, which is twice as large as the crystal's primitive cell and folds its bands.", "Excitations within a partly filled d shell can absorb light far below this gap.", "The remaining notes are on the crystal's structure and ground state.", "r²SCAN+U can choose the wrong magnetic order, or give one to a crystal that really has none."], "values": {"band_gap_eV": 3.98, "gap_type": "direct", "least_direct_gap_eV": 3.98, "sizes_of_the_largest_moments_within_atomic_spheres_μB": {"Fe": 3.94, "O": 0.17}}, "structure": {"cell": {"a": 5.352, "b": 7.071, "c": 10.711, "alpha": 70.6, "beta": 83.88, "gamma": 90.02}, "sites": [["K", "1a", -0.0003, -0.0049, -0.0016], ["Na", "1a", 0.237, 0.979, 0.5645], ["Na", "1a", 0.7365, 0.7205, 0.5658], ["Ba", "1a", 0.4783, 0.4364, 0.1227], ["Fe", "1a", 0.239, 0.4443, 0.5624], ["Ti", "1a", 0.0373, 0.5643, 0.8478], ["Ti", "1a", 0.4411, 0.8537, 0.2778], ["Ti", "1a", 0.7364, 0.2226, 0.5646], ["Si", "1a", 0.5265, 0.2912, 0.845], ["Si", "1a", 0.5438, 0.864, 0.8374], ["Si", "1a", 0.9351, 0.1383, 0.2915], ["Si", "1a", 0.9475, 0.5797, 0.2834], ["O", "1a", 0.0142, 0.2194, 0.6552], ["O", "1a", 0.0844, 0.6242, 0.6771], ["O", "1a", 0.2011, 0.0692, 0.2388], ["O", "1a", 0.21, 0.7029, 0.2148], ["O", "1a", 0.2668, 0.3504, 0.914], ["O", "1a", 0.2841, 0.7315, 0.891], ["O", "1a", 0.396, 0.7414, 0.448], ["O", "1a", 0.4636, 0.3154, 0.4661], ["O", "1a", 0.5224, 0.0451, 0.9018], ["O", "1a", 0.5386, 0.376, 0.6831], ["O", "1a", 0.583, 0.9619, 0.6766], ["O", "1a", 0.698, 0.0724, 0.232], ["O", "1a", 0.7081, 0.7003, 0.2231], ["O", "1a", 0.7623, 0.3614, 0.9038], ["O", "1a", 0.7799, 0.734, 0.8957], ["O", "1a", 0.8926, 0.0747, 0.4513], ["O", "1a", 0.935, 0.5019, 0.4442], ["O", "1a", 0.9549, 0.3875, 0.2261]], "relaxed_in": "r²SCAN+U (U = 2.5 eV on Fe and 1.4 eV on Ti)", "starting_structure": "a calculated one from the Materials Project"}, "ground_state": {"method": "r²SCAN+U", "program": "dft", "energy_above_hull_meV_per_atom": 9, "band_gap_eV": 2.91, "magnetic_order": "antiferromagnetic"}, "run_times": {"this_property": ["HSE06 single point with band energies (60 atoms, 12 k-points, bands at 7 k-points, spin-polarised): 2.8 min on 32 vCPUs (AMD EPYC)."]}}